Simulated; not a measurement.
{"formula": "PbSe", "space_group": "Fm-3m", "property": "relaxed structure and ground state", "method": {"name": "optB88-vdW", "program": "VASP 6.6.1", "in_general": "The crystal is relaxed with density functional theory in VASP, a plane-wave PAW code, using optB88-vdW, a nonlocal van der Waals functional, with spin. DFT starts from a learned potential's guess (PET-MAD or PET-OMat) where that lies near the starting structure, and from the starting structure too where the guess goes far. A few collinear magnetic orders are tried wherever a moment survives, and the relaxation keeps the starting symmetry unless such an order lowers it. All this is at 0 K, for perfectly ordered crystals, without zero-point energy, spin–orbit coupling or a Hubbard U. VASP gives the energies, forces and stresses, and our own optimiser moves the atoms and the cell, with the stress corrected for the finite cutoff.", "caveats": ["Spin–orbit coupling, which is left out, may narrow or close this gap. In our tests on 186 insulators with lead, pooled over methods from PBE and r²SCAN to hybrids and G₀W₀, it took 0.3 eV off the gap in the median, and up to 1.4."]}, "values": {"volume_Å3_per_atom": 29.82, "density_g_per_cm3": 7.97, "formation_energy_eV_per_atom": -0.593, "band_gap_eV": 0.44, "least_direct_gap_eV": 0.44, "magnetic_order": "none"}, "structure": {"cell": {"a": 6.202}, "sites": [["Pb", "4a", 0, 0, 0], ["Se", "4b", 0.5, 0.5, 0.5]], "relaxed_in": "optB88-vdW", "starting_structure": "a measured one from the Crystallography Open Database", "before_relaxation": {"space_group": "Fm-3m", "cell": {"a": 6.121}, "sites": [["Pb", "4a", 0, 0, 0], ["Se", "4b", 0.5, 0.5, 0.5]]}}, "measured": ["Measured at 298 K: a = 6.121 Å (Noda et al., Acta Crystallographica C, 1987; COD 9011360). The relaxed volume is 4.0% larger."], "notes_on_the_results": {"notes": ["Relaxed PbSe: space group Fm-3m, 2 atoms in the primitive cell, 29.82 Å³ per atom, 7.97 g/cm³", "Neighbours: Pb has 6 Se at 3.10 Å [PbSe₆ octahedron]. Se has 6 Pb at 3.10 Å.", "Formation energy: −0.593 eV per atom, from fcc Pb (space group Fm-3m) and trigonal Se (space group P3_121).", "Magnetism: no moments survive from a start with parallel spins.", "Band gap (optB88-vdW): 0.44 eV, direct, at L. Spin–orbit coupling, which is left out, may narrow or close this gap. In our tests on 186 insulators with lead, pooled over methods from PBE and r²SCAN to hybrids and G₀W₀, it took 0.3 eV off the gap in the median, and up to 1.4."]}, "run_times": {"this_calculation": ["VASP, optB88-vdW single point, 2 runs (2 atoms): 12 s (7×7×7 k-mesh) and 23 s (4×4×4 k-mesh, spin-polarised, light settings) on 16 vCPUs (AMD EPYC).", "The learned potential PET-OMat, finite-difference Hessian to precondition DFT's relaxation (2 atoms): 8 s on 4 vCPUs (Intel Xeon).", "VASP, optB88-vdW relaxation (2 atoms, 6×6×6 k-mesh, 3 steps): 29 s on 16 vCPUs (AMD EPYC).", "VASP, optB88-vdW single point with band energies (2 atoms, 7×7×7 k-mesh, bands at 76 k-points): 20 s on 16 vCPUs (AMD EPYC).", "Together these used 23 vCPU-minutes."]}}